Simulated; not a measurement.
{"formula": "ScV4Mn5", "space_group": "P4/mmm", "property": "electric field gradients and quadrupole couplings", "method": {"name": "r²SCAN", "program": "dft", "known_error": "In our tests on 74 crystals, none a known magnet or with a U, 83 quadrupole couplings lay typically 10% from the measured ones, but small ones can be far off, and in four salts with nearly degenerate d orbitals Fe's Mössbauer splittings were mostly 1.6 to 3 times too large."}, "notes": ["The gradients are for atoms at rest. Vzz is the tensor's principal value of largest size. A coupling is the size of eQVzz/h, for the isotope's tabulated quadrupole moment Q (Stone, IAEA, INDC(NDS)-0833, 2021). A site's number counts its element's sites in the structure's order.", "The gradients are those of the magnetic state, whose order, uneven filling of the orbitals or slight distortion can give a site a gradient or an asymmetry that the structure's symmetry forbids. Where it makes a site's atoms differ, the largest is given. An NQR line leaves out the hyperfine field of that order, which would split it.", "The remaining notes are on the crystal's structure and ground state.", "r²SCAN can give a metal moments that are too large, or that the real one lacks, and can choose the wrong order.", "r²SCAN's large moments on V or Mn made several metals' volumes over 5% too large in our tests."], "caution": "Some of these results are doubtful; see the notes after them.", "values": {"sites": {"Sc": {"Vzz_1e21_V_per_m2": -3.33, "asymmetry": 0.0, "isotope": "45Sc", "quadrupole_coupling_size_MHz": 17.7, "highest_NQR_line_MHz": 3.79}, "V1": {"Vzz_1e21_V_per_m2": 0.85, "asymmetry": 0.0, "Vzz_axis": "along c", "isotope": "51V", "quadrupole_coupling_size_MHz": 1.06, "highest_NQR_line_MHz": 0.228}, "V2": {"Vzz_1e21_V_per_m2": -0.03}, "Mn1": {"Vzz_1e21_V_per_m2": -0.9, "asymmetry": 0.0, "isotope": "55Mn", "quadrupole_coupling_size_MHz": 7.2, "highest_NQR_line_MHz": 2.16}, "Mn2": {"Vzz_1e21_V_per_m2": 0.19, "asymmetry": 0.0, "isotope": "55Mn", "quadrupole_coupling_size_MHz": 1.5, "highest_NQR_line_MHz": 0.449}, "Mn3": {"Vzz_1e21_V_per_m2": -1.16, "asymmetry": 0.0, "isotope": "55Mn", "quadrupole_coupling_size_MHz": 9.29, "highest_NQR_line_MHz": 2.79}}}, "structure": {"cell": {"a": 3.043, "c": 15.765}, "sites": [["Sc", "1a", 0, 0, 0], ["V", "2g", 0, 0, 0.2146], ["V", "2g", 0, 0, 0.4056], ["Mn", "1d", 0.5, 0.5, 0.5], ["Mn", "2h", 0.5, 0.5, 0.1301], ["Mn", "2h", 0.5, 0.5, 0.3127]], "relaxed_in": "r²SCAN", "starting_structure": "a guess, made by putting other elements into a known structure and scaling its cell"}, "ground_state": {"method": "r²SCAN", "program": "dft", "energy_above_hull_meV_per_atom": 25, "magnetic_order": "ferrimagnetic"}, "notes_on_the_results": {"notes": ["At V2, a coarser mesh of k-points changes the gradient by 32%.", "By Löwdin's projections, V1's d orbitals hold 3.98 electrons, and dxy + dx²−y² − (dxz + dyz)/2 − dz² is 0.00, with z along the axis of Vzz; V2's d orbitals hold 3.94 electrons, and dxy + dx²−y² − (dxz + dyz)/2 − dz² is −0.01, with z along the axis of Vzz. These counts move charge from anions to cations, so they compare only between sites with like neighbours, and to about 0.03 electron. A positive imbalance makes Vzz more positive, but uneven p orbitals, which aren't counted, often outweigh it.", "At Sc, Mn1, Mn2 and Mn3, a coarser mesh of k-points may change the gradient by up to a quarter, or by 0.04 × 10²¹ V/m² where it is small.", "At V2 the asymmetry comes out as 0.00, with Vzz along c, and 51V's coupling and highest NQR line as 0.037 and 0.008 MHz. Only Vzz is given as a value, and it shows only that the gradient is near zero, since in a metal so small a one may be mostly the k-mesh's noise."]}, "run_times": {"this_property": ["r²SCAN single point with electric field gradients, 2 runs (10 atoms, spin-polarised): 51 s (1,350 k-points) and 88 s (2,700 k-points) on 16 vCPUs (AMD EPYC).", "r²SCAN single point (10 atoms, 576 k-points, spin-polarised): 92 s on 4 vCPUs (AMD EPYC).", "Together these used 43 vCPU-minutes."]}}